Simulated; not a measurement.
{"formula": "MgNi3B2", "space_group": "P6_422", "property": "Seebeck coefficient against doping and temperature", "of": {"carriers": "electrons"}, "method": {"name": "Boltzmann equation at a constant relaxation time, on HSE06's bands with spin–orbit coupling, as our own script fitted them to its levels and r²SCAN's", "program": "The DFT code and BoltzTraP2 26.3.1", "known_error": "In our tests on five undoped semimetals at 300 K, it had the wrong sign in two, and missed the measured coefficients by 8 to 79 μV/K, while it gave another, Fe₂VAl, a false gap of about 1 eV. In later tests with the DFT code on ScAs and WSi₂, whose bands overlap by over 1 eV, it had the right signs, and missed their small coefficients by up to 7 μV/K. Our only test on a doped crystal whose bands overlap by over 0.1 eV in r²SCAN was Cu₃SbSe₄, which is really a semiconductor, and there it missed measured coefficients by up to 370 μV/K."}, "notes": ["BoltzTraP2 interpolated the bands from 669 k-points that symmetry leaves distinct, and misses further points near the edges by about 3 meV.", "Each mass is that of one parabolic band with as many electrons and the same conductivity or Seebeck coefficient. Those are of the electrons alone, and count the undoped crystal's own among them.", "The values without an axis are for grains of all orientations side by side.", "While one sign of carrier conducts, the coefficient depends on how the relaxation time changes with energy, and not on its length. The second set of values has scattering in proportion to the density of states, which in doped crystals missed measurements by more, nearly always falling short, and sometimes had the wrong sign. Among undoped semimetals it had the measured sign in CoSi, NbP, NbAs, TaAs and ScAs, but on r²SCAN's bands not in Fe₂VAl.", "Doping only moves the Fermi level in the static crystal's bands, which is crude at 10²¹ per cm³. Phonon drag and polarons are left out, and whether the crystal can be so doped or so heated isn't calculated."], "caution": "Some of these results are doubtful; see the notes after them.", "values": {"seebeck_coefficient_microvolt_per_K": null}, "structure": {"cell": {"a": 4.843, "c": 8.693}, "sites": [["Mg", "3a", 0, 0, 0], ["Ni", "3d", 0.5, 0, 0.5], ["Ni", "6f", 0.5, 0, 0.2076], ["B", "6i", 0.3868, 0.7736, 0]], "relaxed_in": "r²SCAN", "starting_structure": "a calculated one from the Materials Project"}, "ground_state": {"method": "r²SCAN", "program": "dft", "energy_above_hull_meV_per_atom": 0, "magnetic_order": "none"}, "notes_on_the_results": {"notes": ["The fit to HSE06's levels misses by more than our check allows. So the figures are only a guide, and aren't counted as this crystal's values.", "The bands are r²SCAN's, corrected by a fit to HSE06's own levels at 62 k-points. Near the edges the fit misses a point that is left out of it by about 44 meV, on average.", "The bands have an overlap of 0.77 eV, against an overlap of 0.41 eV in r²SCAN with spin–orbit coupling. A narrow gap or an overlap can change much with the method, and these results with it. HSE06 was made self-consistent on a thin k-mesh, which can widen a narrow gap by about 0.05 eV.", "Within 0.3 eV of their bottom, the conduction bands have minima at a point near k = (0.07, 0.07, 0.5) (6 valleys). Here k is in the reciprocal axes of the conventional cell. Near the valence band's top the fit misses one of HSE06's own levels by 72 meV. Valleys with a barrier of under 15 meV between them count as one.", "If the real crystal has a gap, even HSE06 may leave it too narrow or closed, since the structure was relaxed without one, which can move the bonds that set it.", "The undoped crystal's own electrons and holes change the coefficient by 10 μV/K or more up to 10²¹ per cm³ at 300 K, up to 10²¹ at 600 K and up to 10²¹ at 900 K, and the second set's often at heavier doping and lower temperature too. Those values, of which some even have their sign reversed, hang on the overlap, and on giving electrons and holes the same relaxation time.", "The undoped values hang on the overlap, and the coefficient above all on the assumption that electrons and holes have the same relaxation time.", "The highest power factor is sought among the dopings of 10¹⁷ to 10²¹ per cm³ that give the coefficient the carriers' own sign, and leave the Fermi level within 0.5 eV of the overlap. At 300, 600 and 900 K it is still rising at one of those limits. At 300, 600 and 900 K its coefficient is under 100 μV/K in size, so the carriers' own conduction of heat would leave a poor thermoelectric."]}, "run_times": {"this_property": ["r²SCAN+SOC single point with band energies, 14 runs (18 atoms, 405 k-points): from 44 s (bands at 30 k-points) to 2.5 min (bands at 61 k-points) on 16 vCPUs (AMD EPYC), summing to 16 min.", "Gaussian-process model of a hybrid's correction to the bands, 5 runs: 3 to 5 s each on 4 vCPUs (AMD EPYC), summing to 21 s.", "HSE06+SOC single point with band energies, 9 runs (18 atoms, 32 k-points, bands at 6 k-points, light settings): 4.4 to 6.0 min each on 32 vCPUs (AMD EPYC), summing to 47 min.", "BoltzTraP2, band interpolation and Boltzmann transport (18 atoms, 28 bands, 669 irreducible k-points): 50 s on 4 vCPUs (AMD EPYC).", "BoltzTraP2, band interpolation and search for valleys (18 atoms, 28 bands, 669 irreducible k-points): 29 s on 4 vCPUs (AMD EPYC).", "Together these used 29 vCPU-hours."]}}